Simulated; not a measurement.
{"formula": "Y4Bi2SbSe", "space_group": "P2/m", "property": "relaxed structure and formation energy", "method": {"name": "r²SCAN+rVV10", "program": "dft"}, "notes": ["A learned potential took the relaxation's first steps, and DFT finished it. No distortion of lower symmetry was looked for, except any that an order of spins or orbitals brings, so the crystal may be unstable against one.", "The values with spin–orbit coupling rest on a further run, with no atom moved. All the others leave it out.", "The hull is built from a list of measured and predicted phases of these elements, in the same method. Most of those were relaxed by a learned potential and then loosely by DFT, which in a few left the potential's cell as it was.", "In our tests the cohesive energies of 22 transition metals missed by 0.4 eV per atom on average, and a compound carries its elements' errors in proportion.", "Without spin–orbit coupling, which lowers free atoms of Tl, Pb, Bi and Po, the cohesive energy is too high.", "The states at the Fermi level are averaged over about 0.1 eV.", "A label such as Y1 counts that element's sites, in the structure's order.", "The formation energy is relative to hcp Y (ferromagnetic in r²SCAN+rVV10, unlike the real metal; the moments lower that metal by about 40 meV per Y atom), rhombohedral Bi, rhombohedral Sb and trigonal Se.", "Our list of phases has no other structure of this formula, so none was compared."], "structure": {"cell": {"a": 7.51, "b": 4.34, "c": 7.521, "beta": 109.52}, "sites": [["Y", "2m", 0.2507, 0, 0.7417], ["Y", "2n", 0.2556, 0.5, 0.2596], ["Bi", "1a", 0, 0, 0], ["Bi", "1e", 0.5, 0.5, 0], ["Sb", "1f", 0, 0.5, 0.5], ["Se", "1g", 0.5, 0, 0.5]], "relaxed_in": "r²SCAN+rVV10", "before_relaxation": {"source": "a calculated one from the Alexandria database", "space_group": "P2/m", "cell": {"a": 7.549, "b": 4.365, "c": 7.571, "beta": 109.39}, "sites": [["Y", "2m", 0.2507, 0, 0.7403], ["Y", "2n", 0.2571, 0.5, 0.2616], ["Bi", "1a", 0, 0, 0], ["Bi", "1e", 0.5, 0.5, 0], ["Sb", "1f", 0, 0.5, 0.5], ["Se", "1g", 0.5, 0, 0.5]]}}, "values": {"formation_energy_eV_per_atom": -1.426, "energy_above_hull_meV_per_atom": 13, "cohesive_energy_eV_per_atom": 4.92, "band_gap_eV": 0.0, "states_at_fermi_level_per_eV_per_atom": 0.26, "unenhanced_sommerfeld_coefficient_mJ_per_K2_per_mol_of_atoms": 0.61, "density_g_per_cm3": 7.0, "volume_Å3_per_atom": 28.88, "magnetic_order": "none", "formation_energy_with_spin_orbit_eV_per_atom": -1.416, "band_gap_with_spin_orbit_eV": 0.0, "states_at_fermi_level_with_spin_orbit_per_eV_per_atom": 0.27, "dimensions_of_bonding": 3, "is_polar": false, "nearest_neighbours_Å": {"Y–Se": 3.01, "Y–Sb": 3.04, "Y–Bi": 3.09}, "neighbours": {"Y1": "1 Se at 3.01 Å, 2 Sb at 3.04 Å and 3 Bi (2 at 3.09 and 1 at 3.12 Å)", "Y2": "2 Se at 3.02 Å, 1 Sb at 3.05 Å and 3 Bi (1 at 3.09 and 2 at 3.11 Å)", "Bi1": "6 Y (4 at 3.11 and 2 at 3.12 Å) [octahedron]", "Bi2": "6 Y at 3.09 Å [octahedron]", "Sb": "6 Y (4 at 3.04 and 2 at 3.05 Å) [octahedron]", "Se": "6 Y (2 at 3.01 and 4 at 3.02 Å) [SeY₆ octahedron]"}, "lowest_mixture_of_other_formulas": [{"formula": "YBi", "space_group": "Fm-3m", "share_of_atoms": 0.5, "formation_energy_eV_per_atom": -1.141, "structure_is_from": "the Materials Project"}, {"formula": "Y3Sb2Se", "space_group": "Immm", "share_of_atoms": 0.375, "formation_energy_eV_per_atom": -1.634, "structure_is_from": "OQMD"}, {"formula": "YSe", "space_group": "Fm-3m", "share_of_atoms": 0.125, "formation_energy_eV_per_atom": -2.041, "structure_is_from": "the Materials Project"}], "energy_above_that_mixture_meV_per_atom": 13}, "notes_on_the_results": {"notes": ["No lower state came from starting with parallel spins."], "on_the_method": {"known_error": "On compounds with a large volume per atom in our tests, it missed measured formation enthalpies by 0.06 eV per atom and volumes by 1.7% on average. Its competing phases and elements may have used any of our builds. Put on one zero, their energies agreed within 0.13 meV per atom in nine of ten, but about one magnetic run in fifty ended in another state."}}, "run_times": {"relaxation_and_ground_state": ["The learned potential PET-MAD, first guess at the structure, which DFT may not use (8 atoms): 12 s on 4 vCPUs (AMD EPYC).", "r²SCAN+rVV10 single point, 2 runs (8 atoms): 13 s (128 k-points, light settings) and 14 s (48 k-points, spin-polarised) on 4 vCPUs (AMD EPYC).", "r²SCAN+rVV10 single point, 3 runs (8 atoms): from 8 s (128 k-points, spin-polarised, light settings) to 11 s (384 k-points) on 16 vCPUs (AMD EPYC), summing to 28 s.", "r²SCAN+rVV10 relaxation (8 atoms, 168 k-points, 5 steps): 13 s on 16 vCPUs (AMD EPYC).", "r²SCAN+rVV10 single point with band energies (8 atoms, 224 k-points, bands at 297 k-points): 15 s on 16 vCPUs (AMD EPYC).", "r²SCAN+rVV10 single point with density of states (8 atoms, 80 k-points, 640-point k-mesh for the density of states): 12 s on 16 vCPUs (AMD EPYC).", "r²SCAN+rVV10+SOC single point with density of states (8 atoms, 80 k-points, 640-point k-mesh for the density of states): 32 s on 16 vCPUs (AMD EPYC).", "Together these used 29 vCPU-minutes."]}}